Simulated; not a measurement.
{"formula": "Ge", "space_group": "P6_3/mmc", "property": "point defect", "of": {"defect": "interstitial Cu"}, "method": {"name": "HSE06 supercell at one k-point, with the atoms held where r²SCAN left them after a search in PBEsol, and corrected for its size", "program": "VASP 6.6.1, with our DFT code for the band gap and the permittivities, our DFT code for the step to the valence-band top, and pydefect 0.10.1 for the correction", "known_error": "Twelve levels of V to Ni in five semiconductors, none an oxide or halide, lay 0.2 eV too near the valence band on average and up to 0.75. Any check of this hybrid's levels against measurement, here or in the notes, used r²SCAN's step from the supercell's highest filled level to the valence-band top. None was repeated with the hybrid's own step, which is used here. That step is calculated in our DFT code, and is taken to be the same in VASP."}, "notes": ["Charges from +3 to −1 were calculated, in a supercell of 56 atoms whose images lie 10.6 Å apart. There, at one mean-value k-point, away from Γ, VASP relaxed 13 defect structures with PBEsol, and then, with r²SCAN, the best at each charge that the defect held. A relaxation stops, often at its first step in the second functional, once it is predicted to gain under 4 meV more in the first or 8 meV in the second, and that gain is counted. One that runs out of steps may have up to 50 meV left. The size correction (after Kumagai and Oba) uses a static permittivity of 14.6 to 15.7 by axis, from our DFT code's perturbation theory with r²SCAN. That functional gives this crystal a direct gap of only 0.27 eV, so the permittivity is a rough one, from a coarse k-mesh that avoids the points of high symmetry.", "Each charge's spin was chosen at a k-point that splits degenerate levels, and in PBEsol unless another came close there, so a higher one may be the true one. Only its likeliest places were calculated, so a lower one may have been missed. Only the nearest neighbours are listed, so longer bonds may be left out."], "caution": "Some of these results are doubtful; see the notes after them.", "values": {"host_band_gap_eV": 0.57, "stable_charges": [1, 0], "transition_levels": [{"charges": "+1/0", "above_valence_band_eV": null, "below_conduction_band_eV": null}]}, "structure": {"cell": {"a": 4.004, "c": 13.144}, "sites": [["Ge", "4e", 0, 0, 0.0932], ["Ge", "4f", "1/3", "2/3", 0.1559]], "relaxed_in": "r²SCAN", "starting_structure": "a calculated one from the Materials Project"}, "ground_state": {"method": "r²SCAN", "program": "our DFT code", "energy_above_hull_meV_per_atom": 8, "magnetic_order": "none"}, "notes_on_the_results": {"notes": ["VASP then ran HSE06 on four of the defect's structures and on the perfect cell, with the atoms held. Those are the states that were stable in r²SCAN or might become so, with any other spin that lay lowest in PBEsol but that neither of the two could hold, and the hybrid hasn't tested any other charge. The valence-band top is the perfect cell's highest level, moved by HSE06's own step from its k-point to the true top, and the gap of 0.6 eV is HSE06's by our DFT code. The step from the perfect cell's highest filled level to the valence-band top is 0.52 eV, by two HSE06 runs in our DFT code on r²SCAN's structures: the perfect supercell at its one k-point, and the crystal's own cell on a k-mesh. Having only one k-point shifts that level, usually downwards through the exact exchange, and counting the step from it cancels that error.", "A carrier is widely spread in the hybrid. In so small a cell its exchange with itself and the size correction then make its level too deep, so that isn't settled.", "As the Fermi level rises through the gap, the defect's charge goes from +1 to 0. (+1/0) isn't settled, and came out 0.51 eV above the valence-band top and 0.06 eV below the conduction-band bottom. No negative state was found to be stable in the gap (though the crossing (0/−1) lies only 0.06 eV inside the conduction band).", "At a charge of +1, it has 10 Ge at 2.51 to 2.87 Å. At a charge of 0, with one unpaired electron, it has 12 Ge at 2.60 to 3.14 Å.", "At a charge of 0 a carrier has a wide orbital, which in so small a cell gains up to 0.10 eV too much by exchange with itself, so it may be bound that much less.", "Where Cu has a partly filled d or f shell, its levels are less sure, since its structures and spins come from semilocal functionals, and a hybrid too can misplace such a shell. At a charge of −1, besides the usual starting structures, one of the structures began with this Cu in the void that it takes at a charge of +1. No such starting structure gave a lower state that holds its charge.", "The remaining notes are on the crystal's structure and ground state.", "Another structure of this formula, a measured one (COD 9011999) in space group Fd-3m, lies 7 meV per atom below the crystal.", "In r²SCAN, a gap as narrow as this crystal's is often half the real one, or less."]}, "run_times": {"this_property": ["Our DFT code, r²SCAN single point (8 atoms, 72 k-points): 5 s on 4 vCPUs (AMD EPYC).", "Our DFT code, HSE06 single point with band energies, 2 runs (8 atoms, 98 k-points): 35 s (bands at 1 k-point) and 49 s (bands at 3 k-points) on 16 vCPUs (AMD EPYC).", "Our DFT code, r²SCAN single point with band energies (8 atoms, 147 k-points, bands at 4 k-points): 6 s on 4 vCPUs (AMD EPYC).", "Our DFT code, r²SCAN DFPT permittivity and Born charges with their ground state (8 atoms, 72 k-points): 4.7 min on 4 vCPUs (AMD EPYC).", "Our DFT code, r²SCAN DFPT Γ-point phonons with their ground state (8 atoms, 72 k-points): 3.4 min on 16 vCPUs (AMD EPYC).", "pydefect, finite-size charge corrections, 15 runs: 2 to 3 s each on 4 vCPUs, summing to 41 s.", "Our DFT code, HSE06 single point of the perfect supercell for the step to the valence-band top (56 atoms, 1 k-point): 56 s on 16 vCPUs (Intel Xeon).", "Our DFT code, HSE06 single point with band edges for the step to the valence-band top (8 atoms, 98 k-points): 33 s on 16 vCPUs (Intel Xeon).", "Its runs, timed or not, include those on the perfect crystal, and the semilocal search for the defect's structures."]}}